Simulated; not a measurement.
{"formula": "Tl3Mn2VF9", "space_group": "P-3m1", "property": "electric field gradients and quadrupole couplings", "method": {"name": "r²SCAN+U (U = 1.7 eV on Mn and 1 eV on V)", "program": "dft", "known_error": "In our tests on 74 crystals, none a known magnet or with a U, 83 quadrupole couplings lay typically 10% from the measured ones, but small ones can be far off, and in four salts with nearly degenerate d orbitals Fe's Mössbauer splittings were mostly 1.6 to 3 times too large."}, "notes": ["The gradients are for atoms at rest. Vzz is the tensor's principal value of largest size. A coupling is the size of eQVzz/h, for the isotope's tabulated quadrupole moment Q (Stone, IAEA, INDC(NDS)-0833, 2021). A site's number counts its element's sites in the structure's order.", "Spin–orbit coupling is left out, which can move the gradients at and beside Tl. In our tests it moved some heavy elements' by next to nothing, and Bi's in Bi₂Se₃ by over half.", "We haven't compared a gradient at Tl1 and Tl2 with measurement, so the known error doesn't cover it.", "The gradients are those of the magnetic state, whose order, uneven filling of the orbitals or slight distortion can give a site a gradient or an asymmetry that the structure's symmetry forbids. Where it makes a site's atoms differ, the largest is given. An NQR line leaves out the hyperfine field of that order, which would split it.", "The remaining notes are on the crystal's structure and ground state.", "In our tests on five chlorides and bromides, the gap in r²SCAN with a U was up to 1.5 eV too narrow. We have tested no fluoride, whose gap may be several eV too narrow.", "With spin–orbit coupling a gap in r²SCAN+U is usually too narrow, so it needn't be nearer the real one than the gap without.", "r²SCAN+U can choose the wrong magnetic order, or give one to a crystal that really has none."], "caution": "The crystal's structure or ground state is in some doubt; see the notes after the results.", "structure": {"cell": {"a": 5.976, "c": 7.318}, "sites": [["Tl", "1a", 0, 0, 0], ["Tl", "2d", "1/3", "2/3", 0.3349], ["Mn", "2d", "1/3", "2/3", 0.8321], ["V", "1b", 0, 0, 0.5], ["F", "3e", 0.5, 0, 0], ["F", "6i", 0.1656, 0.8344, 0.6648]], "relaxed_in": "r²SCAN+U (U = 1.7 eV on Mn and 1 eV on V)", "starting_structure": "a calculated one from the Alexandria database"}, "values": {"sites": {"Tl1": {"Vzz_1e21_V_per_m2": -0.22, "asymmetry": 0.0}, "Tl2": {"Vzz_1e21_V_per_m2": 0.094, "asymmetry": 0.0}, "Mn": {"Vzz_1e21_V_per_m2": -0.037, "asymmetry": 0.0, "isotope": "55Mn", "quadrupole_coupling_size_MHz": 0.295, "highest_NQR_line_MHz": 0.088}, "V": {"Vzz_1e21_V_per_m2": 0.034, "asymmetry": 0.0, "Vzz_axis": "along c", "isotope": "51V", "quadrupole_coupling_size_MHz": 0.042, "highest_NQR_line_MHz": 0.009}, "F1": {"Vzz_1e21_V_per_m2": 5.8, "asymmetry": 0.02}, "F2": {"Vzz_1e21_V_per_m2": 6.28, "asymmetry": 0.01}}}, "ground_state": {"method": "r²SCAN+U", "program": "dft", "energy_above_hull_meV_per_atom": 1, "magnetic_order": "ferrimagnetic", "kind_of_order_is_decided_in_this_method": false}, "notes_on_the_results": {"notes": ["By Löwdin's projections, V's d orbitals hold 3.48 electrons, and dxy + dx²−y² − (dxz + dyz)/2 − dz² is 0.00, with z along the axis of Vzz. These counts move charge from anions to cations, so they compare only between sites with like neighbours, and to about 0.03 electron. A positive imbalance makes Vzz more positive, but uneven p orbitals, which aren't counted, often outweigh it.", "The remaining notes are on the crystal's structure and ground state.", "The magnetic order is undecided, since the lowest states are too close to rank with confidence."]}, "run_times": {"this_property": ["r²SCAN+U single point with electric field gradients (15 atoms, 288 k-points, spin-polarised): 26 s on 16 vCPUs (AMD EPYC).", "r²SCAN+U single point (15 atoms, 288 k-points, spin-polarised): 37 s on 16 vCPUs (AMD EPYC).", "Together these used 17 vCPU-minutes."]}}